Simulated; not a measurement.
{"formula": "Ca3In", "space_group": "P6_3/mmc", "property": "plasma frequency and Fermi velocity", "method": {"name": "r²SCAN", "program": "The DFT code and BoltzTraP2 26.3.1", "known_error": "In our tests on 28 metals, its plasma frequencies missed the measured ones by 13% in the median and were mostly too high, most of all in the magnets Fe and FeSn, at 1.7 and 2.6 times the measured."}, "notes": ["BoltzTraP2 interpolated the bands from 2912 irreducible k-points. The sums over the Fermi surface are at 300 K, without spin–orbit coupling. The plasma frequency is Drude's, unscreened. All electrons are taken to have one mean free path λ, which isn't calculated. Correlations that make electrons heavier are left out.", "These are the figures of the magnetic order that is given, and can change much with that order."], "caution": "The crystal's structure or ground state is in some doubt; see the notes after the results.", "structure": {"cell": {"a": 5.583, "c": 10.104}, "sites": [["Ca", "2b", 0, 0, 0.25], ["Ca", "4f", "1/3", "2/3", 0.574], ["In", "2c", "1/3", "2/3", 0.25]], "relaxed_in": "r²SCAN", "starting_structure": "a calculated one from the Alexandria database"}, "values": {"plasma_frequency_eV": 1.53, "rms_fermi_velocity_1e5_m_per_s": 3.09, "resistivity_times_mean_free_path_1e-16_ohm_m2": 68.6, "lowest_plasma_frequency_eV": 1.52, "highest_plasma_frequency_eV": 1.53, "resistivity_times_mean_free_path_along_best_axis_1e-16_ohm_m2": 67.7, "resistivity_times_mean_free_path_along_worst_axis_1e-16_ohm_m2": 70.3, "spin_polarisation_of_current_percent": 11}, "ground_state": {"method": "r²SCAN", "program": "dft", "energy_above_hull_meV_per_atom": 29, "magnetic_order": "ferromagnetic", "kind_of_order_is_decided_in_this_method": false}, "notes_on_the_results": {"notes": ["The plasma frequency is 1.52 eV in the ab plane and 1.53 along c, with a root mean square of 1.53.", "The resistivity times λ is 67.7 × 10⁻¹⁶ Ω m² in the ab plane and 70.3 along c, with a harmonic mean of 68.6.", "The mean plasma frequency is 1.14 eV for the majority spin and 1.02 eV for the minority spin, which add in squares. In these sums the two spins have 0.12 and 0.20 states per eV and atom, with root-mean-square velocities of 3.78 and 2.60 × 10⁵ m/s. With one relaxation time, the current's spin polarisation is 11%, in favour of the majority spin.", "The remaining notes are on the crystal's structure and ground state.", "The magnetic order is undecided, since a rougher run with opposed spins, which are slight within the atomic spheres, ended near or below parallel spins and wasn't followed up. DFT often gives a metal weak moments that the real one lacks, so this one's may not be real."]}, "run_times": {"this_property": ["r²SCAN single point with band energies, 12 runs (8 atoms, 405 k-points, spin-polarised): from 12 s (bands at 36 k-points) to 68 s (bands at 1,456 k-points) on 16 vCPUs (AMD EPYC), summing to 5.9 min.", "BoltzTraP2, band interpolation and Boltzmann transport, 6 runs (8 atoms): from 2 s (7 bands, 165 irreducible k-points) to 71 s (8 bands, 2,912 irreducible k-points) on 4 vCPUs (AMD EPYC), summing to 93 s.", "Together these used 1.7 vCPU-hours."]}}